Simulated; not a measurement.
{"film": "amorphous In–Ga oxide (In:Ga = 1:5)", "defect": "an oxygen vacancy", "series": "Oxygen vacancies in amorphous In–Ga oxide (In:Ga = 1:5), from site to site", "method": "Plane-wave PAW DFT in our DFT code, at the one k-point (¼, ¼, ¼) and at the film's own fixed lattice. r²SCAN found the structures, with the middle of a smooth cutoff at 330 eV in the searches and then at 540 eV. HSE06, DD-PBE0 and HISS are single points at those structures, at 510 eV. DD-PBE0 has 1/ε∞ = 0.298 of exact exchange, by the film's calculated ε∞, and HISS is a double range-separated hybrid. An even number of electrons was relaxed without spin, and then tested for a lower magnetic state in r²SCAN, but in the hybrids only at saddles with a narrow gap. \"HSE06, relaxed\" is no single point, but has each structure converged again in HSE06. At each charge DFT relaxed starting structures about the site, and for a full shell that stayed there a learned potential proposed more. The lowest form at the site was taken, which needn't be the lowest in the cell. Where hops were searched, it then settled, step by step, into any lower minimum that it reaches with its electrons kept, either over less than 0.2 eV or, if that minimum is no hop away, by a way no higher than its lowest hop. Values are for the settled form unless they say otherwise. A vacancy lies at that O site of the perfect film which is left over when all O are matched to those by the least movement, so it can move while trapped electrons stay on some of the same metals. An ionised one often settles at another site, and its main level then includes that move. Annealing, which wasn't done, would let an ionised one find lower sites and the glass close up further about it, and so raise its levels. A formation energy has the Fermi level at the conduction edge, counts O from ½O₂ and H from ½H₂ at rest, and has Kumagai and Oba's correction for a charge's images. A level (q/q′) is the Fermi level at which those charges tie. Levels are counted from the same method's conduction edge in the perfect cell, with its atoms at rest, so a negative one is in the gap and a positive one in the band. That edge is at Γ, from a 2×2×2 mesh. Electrons that spread over more than a quarter of the atoms are the band's, and give no value. Atoms' shares and charges, lengths and harmonic wavenumbers are r²SCAN's. A free energy adds the ideal gas and three modes for each atom that comes or goes, and no other change in the film's vibrations or edges. To see whether the glass itself had relaxed, each full shell's form was undone, with any missing O put back in the best of up to 25 holes. A form one hop away wasn't, and may include such a gain. It's the end of one of the lowest few hops, and others may end lower. In, Ga and Zn count as bonded to O within 2.65, 2.35 and 2.5 Å, and to H within 2.45, 2.2 and 2.25. A bond to O is broken or made if it passes that by 0.15 Å on both sides. Coordinates are in Å from the O, the vacant site, the H or the middle of two H.", "film's_making": "The film is modelled by 8 cubic, periodic and stoichiometric cells of 180 atoms, with no surface and no hydrogen of their own. A learned potential cooled each from a melt, at 10 K/ps from 1,900 to 700 K, at no pressure. r²SCAN relaxed the cells to zero pressure, though a cube keeps a shear stress of about 1 GPa, and aged them: it put a vacancy (neutral, and +2) or a proton at each O, or a hydride beside each metal atom, relaxed, undid that and relaxed again, and kept any form that was over 0.04 eV lower with no O–O or metal–metal bond. A wider search can still find lower ones. A sputtered or ALD film isn't made so, and its structure may differ.", "known_errors": "At 34 sites r²SCAN's search was repeated with twice the effort and another seed. Of their 60 forms, 49 kept their energy within 0.05 eV. Seven came out lower, by up to 0.4 eV (about 30% of r²SCAN's gap), and four higher, by up to 0.75. Forms in five compositions were relaxed again in cells eight times as large, in r²SCAN at the lower cutoff and with no new search. Some bare vacancies then gave their electrons to the band, and fell by 0.4 to 1.5 eV (30% of r²SCAN's gap or more), so the small cell can hold forms that a film wouldn't. They were all three neutral ones whose filled level lay within 0.3 eV of the conduction edge, three of 13 from there to 0.7, and seven of nine at +1 within 0.6, but none of 13 deeper forms. With electrons kept at the defect, 39 levels moved by 0.05 eV (root mean square; 4% of that gap), and 81 formation energies by 0.06, but 20 others, in which more than five atoms move over 0.5 Å, by 0.18 (15%). At the same structures, 16 r²SCAN levels differed in VASP by 0.04 eV, and 40 formation energies by 0.07 (root mean squares; 3 and 5% of the gap). From each method's conduction edge, 29 levels lay on average 0.57 eV higher in r²SCAN than in the RPA with G₀W₀'s edge, and 0.40 higher in HSE06 (19 and 14% of G₀W₀'s gap). DD-PBE0's and HISS's differed from the RPA's by 2 and 5% of it (root mean squares), though their gaps are 17% wider. Where the ionised vacancy barely stays at its site, how far it settles depends on the search. ", "lab_check": "We found no measured thermodynamic level or formation energy of this defect in an amorphous film, so those and their trends with composition are unchecked. In crystalline ZnO, each method makes the vacancy deep, with no stable +1 charge, as is observed. Its filled level's depth there was 32% (1.0 eV) less than its absorption peak's energy in HSE06, which misses our bar of 0.8 eV, and 9 to 11% less in DD-PBE0 and HISS. With no bar set, 53 neutral vacancies' filled levels in amorphous InGaZnO₄ were compared with the mean optical depths of states in two sorts of transistor, which were put down to vacancies only by comparison with DFT. On average HSE06's were 17 and 31% too shallow, DD-PBE0's 36 and 13% too deep, and HISS's within 15%. HSE06's gap of amorphous InGaZnO₄ is 21% under measured ones, and DD-PBE0's and HISS's are 8 to 9% over.", "cell": {"atoms": "In12 Ga60 O108", "side_Å": 13.06, "film's_density_g/cm³": 5.5}, "site": "cell 3, site 167 (Ga3), an O that was chosen at random, apart from its cell's others, but its defect then led to a lower form of the cell, in which it needn't be a typical one", "that_O_in_the_perfect_film": {"its_metals_(and_how_many_O_each_has)": "Ga at 1.85 Å (4 O), Ga at 1.87 Å (5 O), Ga at 1.94 Å (5 O)", "Bader_charge_e": -1.32, "electron's_potential_energy_over_the_mean_at_O_eV": 0.01, "atoms_within_3.5_Å_xyz": "O 0.00 0.00 0.00; Ga 0.31 -1.25 1.32; Ga -1.70 0.06 -0.78; Ga 1.62 0.85 -0.63; O 0.64 2.47 -0.99; O 2.11 -0.94 1.59; O -2.52 -1.13 0.67; O 2.52 -0.78 -1.14; O -1.71 -1.53 -1.84; O -0.15 -2.93 0.69; O -0.70 2.29 1.92; O 0.63 -0.32 -3.01; O -1.56 1.16 -2.42; O 2.33 1.90 0.83; O -2.80 1.46 -0.10; O -0.68 -1.14 2.89; Ga -0.83 -3.10 -1.08"}, "cell's_gap_eV": {"r²SCAN": 2.07, "HSE06": 3.17, "DD-PBE0": 4.35, "HISS": 4.15, "HSE06, relaxed": 3.21}, "calculated_static_permittivity_in_the_correction": 11.8, "charges": [{"charge": "+2", "starting_structures": "30, of which 2 went to another place or bonding", "film's_change": {"furthest_move": "O by 1.16 Å", "move_over_0.5_Å": "19 O and 10 Ga", "bonds_broken": "2 In–O and 8 Ga–O", "bonds_made": "14 Ga–O"}, "atoms_within_3.5_Å_xyz": "O -1.48 -0.61 0.63; O 0.21 1.61 -0.78; Ga -1.58 0.45 -0.91; Ga 0.05 -1.31 1.39; Ga 1.85 0.69 -0.25; O 1.56 -0.34 1.33; O 2.41 -0.95 -1.07; O 0.36 -0.45 -2.99; O -0.83 2.22 1.93; O -2.16 -1.18 -1.84; O 0.07 -3.08 0.82; O 2.31 2.11 0.99; O -1.62 1.32 -2.58; O -2.93 1.56 -0.19; O -0.85 -1.46 3.03; Ga -0.35 2.59 -2.29", "formation_energy_eV": {"r²SCAN": 3.53, "HSE06": 3.59, "DD-PBE0": 4.57, "HISS": 4.45, "HSE06, relaxed": 3.66}, "of_which_the_images'_correction_in_r²SCAN_eV": 0.42, "a_lower_form_one_hop_away": {"hop": "the vacancy moves", "barrier_in_r²SCAN_eV": 1.2, "formation_energy_eV": {"r²SCAN": 2.81, "HSE06": 2.92, "DD-PBE0": 3.89, "HISS": 3.7, "HSE06, relaxed": 3.01}}}, {"charge": "+1", "starting_structures": "6, of which 2 gave electrons to the conduction band", "trapped_electrons": {"of_the_highest_filled_level": "Ga with 4 O has 23% (and gains 0.37 e), Ga with 3 O has 20% (and gains 0.33 e)", "closest_of_those_metals": "Ga–Ga at 2.90 Å, against 3.19 in the perfect film"}, "film's_change": {"furthest_move": "Ga by 1.06 Å", "move_over_0.5_Å": "1 Ga and 2 O", "bonds_broken": "1 Ga–O", "bonds_made": "2 Ga–O"}, "trapped_electrons'_Kohn–Sham_level_eV": {"r²SCAN": -1.01, "HSE06": -1.65, "DD-PBE0": -2.71, "HISS": -2.3, "HSE06, relaxed": -1.64}, "formation_energy_eV": {"r²SCAN": 4.96, "HSE06": 4.95, "DD-PBE0": 5.49, "HISS": 5.6, "HSE06, relaxed": 4.99}, "of_which_the_images'_correction_in_r²SCAN_eV": 0.12}, {"charge": "0", "starting_structures": "23, of which 3 gave electrons to the conduction band", "trapped_electrons": {"of_the_highest_filled_level": "Ga with 3 O has 24% (and gains 0.72 e), Ga with 4 O has 18% (and gains 0.50 e)", "closest_of_those_metals": "Ga–Ga at 2.50 Å, against 3.19 in the perfect film"}, "film's_change": {"furthest_move": "O by 1.14 Å", "move_over_0.5_Å": "8 O and 3 Ga", "bonds_broken": "7 Ga–O", "bonds_made": "2 In–O and 6 Ga–O"}, "atoms_within_3.5_Å_xyz": "Ga -0.07 -0.90 1.02; Ga -1.66 0.04 -0.67; Ga 1.99 0.84 -0.49; O 0.57 2.03 -0.82; O 1.80 -0.61 1.27; O -0.20 -2.80 0.60; O 2.57 -0.80 -1.16; O -1.68 -1.50 -1.90; O -0.80 2.17 1.98; O -1.51 1.02 -2.46; O -0.84 -1.15 2.74; O -2.92 -1.00 0.49; O 0.72 -0.37 -3.06; O -2.80 1.54 -0.16; O 2.46 1.95 0.97; Ga -0.90 -3.03 -1.13; Ga -0.30 2.42 -2.35; Ga 2.98 -1.78 0.36", "trapped_electrons'_Kohn–Sham_level_eV": {"r²SCAN": -1.36, "HSE06": -2.07, "DD-PBE0": -3.13, "HISS": -2.73, "HSE06, relaxed": -2.11}, "formation_energy_eV": {"r²SCAN": 4.27, "HSE06": 4.04, "DD-PBE0": 4.12, "HISS": 4.39, "HSE06, relaxed": 4.06}, "a_lower_form_one_hop_away": {"hop": "the vacancy moves", "barrier_in_r²SCAN_eV": 1.9, "formation_energy_eV": {"r²SCAN": 3.83, "HSE06": 3.6, "DD-PBE0": 3.7, "HISS": 4.03, "HSE06, relaxed": 3.6}}}], "level_(+2/0)_from_the_conduction_edge_eV": {"r²SCAN": 0.37, "HSE06": 0.23, "DD-PBE0": -0.23, "HISS": -0.03, "HSE06, relaxed": 0.2}, "that_level_with_the_lower_forms_one_hop_away_eV": {"r²SCAN": 0.51, "HSE06": 0.34, "DD-PBE0": -0.09, "HISS": 0.17, "HSE06, relaxed": 0.3}, "stable_charge_at_the_conduction_edge,_before_any_hop": {"r²SCAN": "+2", "HSE06": "+2", "DD-PBE0": "0", "HISS": "0", "HSE06, relaxed": "+2"}, "those_methods_agree_on_it": false, "levels_with_every_charge_at_the_chosen_site_eV": {"(+2/+1)": {"r²SCAN": 1.43, "HSE06": 1.36, "DD-PBE0": 0.92, "HISS": 1.15, "HSE06, relaxed": 1.33}, "(+1/0)": {"r²SCAN": -0.69, "HSE06": -0.91, "DD-PBE0": -1.37, "HISS": -1.21, "HSE06, relaxed": -0.93}}, "correlation_energy_U_there,_the_second_electron's_level_less_the_first's_eV": {"r²SCAN": -2.12, "HSE06": -2.27, "DD-PBE0": -2.28, "HISS": -2.36, "HSE06, relaxed": -2.26}, "notes": ["Adding this defect and undoing it lowered the cell by 0.57 eV in r²SCAN, so the search began again from the lower cell, in which the chosen O may have moved, and all values are counted from that.", "In HISS, the other charge is the stable one after that hop."], "note_on_the_runs": "A run of rough relaxations has up to four, with the time of all and the steps of the longest.", "run_times": ["rough r²SCAN relaxations of a search, in our DFT code, 61 runs (179 to 180 atoms): 77 to 2,475 s each on 4 vCPUs (AMD EPYC, Intel Xeon).", "relaxations with a learned potential, and not DFT, 4 runs (179 atoms): 7 to 8 s each on one shared H100.", "r²SCAN relaxation and single point, in our DFT code, 2 runs (180 atoms): 192 to 632 s each on 8 vCPUs (AMD EPYC, Intel Xeon).", "rough r²SCAN relaxations of a search, in our DFT code, 20 runs (179 to 180 atoms): 8 to 50 s each on one H100.", "r²SCAN relaxation and single point, in our DFT code, 6 runs (179 to 180 atoms): 12 to 22 s each on one H100.", "single points in HSE06, DD-PBE0, HISS, with the search for lower states, in our DFT code, 4 runs (179 to 180 atoms): 39 to 153 s each on one H100.", "HSE06 relaxation and single point, in our DFT code, 4 runs (179 to 180 atoms): 20 to 60 s each on one H100.", "the molecule O₂ in each method, in our DFT code (2 atoms): 52 s on one H200.", "r²SCAN force constants by finite differences, in our DFT code (180 atoms): 412 s on 8 vCPUs (AMD EPYC 9755).", "single points in r²SCAN, HSE06, DD-PBE0, HISS, with the search for lower states, in our DFT code (180 atoms): 135 s on one H100.", "single points in HSE06, with the search for lower states, in our DFT code (180 atoms): 39 s on one H100."]}